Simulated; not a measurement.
{"formula": "C20H30Br2Th", "space_group": "Fmm2", "property": "refractive index and optical absorption", "method": {"name": "r²SCAN+rVV10 by independent particles, moved to HSE06's gap, without excitons, local fields, phonons or spin–orbit coupling", "program": "dft", "known_error": "In our tests on three crystals of molecules or rare-gas atoms the refractive index was 6 to 9% too high, partly because their relaxed cells are denser than the measured ones."}, "notes": ["The onsets rest on HSE06's gap, which is too narrow in such crystals, and leave out excitons, which lower a real edge and so take back much of that error, or reverse it. In our two tests, that gap lay 0.3 and 0.4 eV above the measured edge of absorption.", "The remaining notes are on the crystal's structure and ground state.", "In a crystal of molecules, the gap in r²SCAN+rVV10 was typically 35 to 45% narrower than by G₀W₀ in our tests."], "caution": "Some of these results are doubtful; see the notes after them.", "structure": {"cell": {"a": 14.859, "b": 17.413, "c": 8.083}, "sites": [["Th", "4a", 0, 0, -0.0017], ["C", "8c", 0, 0.1585, 0.0257], ["C", "8c", 0, 0.1895, 0.1984], ["C", "16e", 0.0479, 0.1136, 0.7725], ["C", "16e", 0.0773, 0.1418, 0.9285], ["C", "16e", 0.1076, 0.1001, 0.6268], ["C", "16e", 0.1727, 0.1609, 0.9692], ["H", "8c", 0, 0.2523, 0.1991], ["H", "16e", 0.0593, 0.1707, 0.2673], ["H", "16e", 0.0743, 0.0673, 0.5296], ["H", "16e", 0.1275, 0.1553, 0.5724], ["H", "16e", 0.1698, 0.0702, 0.6588], ["H", "16e", 0.1836, 0.1669, 0.1021], ["H", "16e", 0.1905, 0.2157, 0.9108], ["H", "16e", 0.22, 0.1178, 0.9234], ["Br", "8d", 0.1463, 0, 0.2214]], "relaxed_in": "r²SCAN+rVV10", "starting_structure": "a measured one from the Crystallography Open Database"}, "values": {"refractive_index_at_long_wavelengths": 1.73, "electronic_permittivity": 3.01, "refractive_index_at_589_nm": 1.77, "refractive_index_at_589_nm_by_polarisation": {"along a": 1.81, "along b": 1.73, "along c": 1.78}, "birefringence_at_long_wavelengths": 0.071, "birefringence_at_589_nm": 0.082, "abbe_number": 27, "onset_of_direct_absorption_at_1_per_μm_eV": 4.03, "onset_above_band_gap_eV": 0.0, "onset_of_direct_absorption_at_10_per_μm_eV": 4.1, "direct_absorption_at_589_nm_per_μm": 0, "efficiency_of_an_ideal_solar_cell_0.5_μm_thick_by_direct_absorption_percent": 0.0}, "ground_state": {"method": "r²SCAN+rVV10", "program": "dft", "energy_above_hull_meV_per_atom": 60, "magnetic_order": "none"}, "notes_on_the_results": {"notes": ["Every transition is moved up by 0.97 eV, which makes the least direct gap 4.03 eV, as in HSE06. That is also its band gap.", "The transition across r²SCAN+rVV10's least direct gap, at Γ, is weak: its Kane energy 2|p|²/m is 0.09 eV, as a mean over polarisations (0.00 along a, 0.00 along b and 0.26 along c). The first transition at that point whose mean Kane energy is 1 eV or more lies 2.59 eV higher. But absorption is strong just above that gap, so the transition across the least direct gap doesn't describe the edge.", "Some polarisation reaches 1 per μm at 4.03 eV, and at 4.38 eV all of them do, a spread of 0.35 eV. By axis, it is first reached at 4.10 eV along a, 4.38 eV along b and 4.03 eV along c.", "Up to 11 eV, the mean ε₂, smoothed by 0.1 eV, has peaks of 1.0 at 4.5 eV, 2.9 at 7.2 eV, 2.5 at 8.4 eV and 2.3 at 9.1 eV.", "Spin–orbit coupling, which is left out, narrows the least direct gap by 0.06 eV, and may move the onsets by as much."]}, "run_times": {"this_property": ["HSE06 single point with band energies (53 atoms, 3×3×3 k-mesh, bands at 8 k-points): 90 s on 16 vCPUs (Intel Xeon).", "r²SCAN+rVV10 single point with independent-particle optics (53 atoms, 32 k-points, 16-point k-mesh for the optics, 208 bands, k·p interpolation between the k-points): 19 s on 16 vCPUs (AMD EPYC).", "r²SCAN+rVV10 single point with independent-particle optics (53 atoms, 32 k-points, 1 k-point for the optics, 86 empty bands): 24 s on 16 vCPUs (AMD EPYC).", "Together these used 35 vCPU-minutes."]}}